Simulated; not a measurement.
{"formula": "FePt", "space_group": "I4_1/amd", "property": "magnetic moments under pressure", "method": {"name": "r²SCAN, from cells of slightly less and more volume with the shape and atoms relaxed, at 0 K", "program": "dft", "known_error": "In our tests of r²SCAN on three strongly magnetic metals, the net moment's fall with pressure was within 12% of the measured one in two of them, but three times too small in YFe₂, and in 29 crystals whose d ln m/d ln V was 1 or more, another meta-GGA found no magnetic order in half, and typically differed by a factor of two in the rest."}, "notes": ["The values leave out spin–orbit coupling.", "The remaining notes are on the crystal's structure and ground state.", "r²SCAN puts the magnetic metals Cr, Fe and Co too low in energy beside many of their compounds, so one that has been made can seem unstable, most of all where that element is among its competing phases.", "r²SCAN can give a metal moments that are too large, or that the real one lacks, and can choose the wrong order."], "caution": "Some of these results are doubtful; see the notes after them.", "structure": {"origin_choice": 2, "cell": {"a": 3.769, "c": 7.873}, "sites": [["Fe", "4a", 0, 0.75, 0.125], ["Pt", "4b", 0, 0.25, 0.375]], "relaxed_in": "r²SCAN", "starting_structure": "a calculated one from the Alexandria database"}, "values": {"log_moment_slope_with_log_volume": 0.48, "hydrostatic_bulk_modulus_GPa": 209}, "measured": ["Measured on FePt (L1_0 tetragonal, P4/mmm): bulk modulus 231 GPa (300 K, high-pressure synchrotron powder XRD).", "Measured on FePt (P4/mmm): bulk modulus 208.1 GPa (293 K, electromagnetic acoustic resonance)."], "ground_state": {"method": "r²SCAN", "program": "dft", "energy_above_hull_meV_per_atom": 63, "magnetic_order": "ferromagnetic"}, "notes_on_the_results": {"notes": ["With 2% less and more volume (steps of 0.02 in ln V), and the shape and atoms relaxed, in the same magnetic order, the pressure changes by +4.37 and −4.00 GPa, which is a bulk modulus of 209 GPa. Each 1% of volume changes a by 0.31% and c by 0.39%.", "The integral of the spin density's size, which is 1.97 μB per atom, changes by −1.01% when squeezed and by +0.90% when stretched, so d ln m/d ln V is 0.48. The net moment changes by −0.036 and +0.031 μB per formula unit.", "Its elastic constants didn't settle whether the structure is mechanically stable, and these results are for it with its symmetry kept.", "The remaining notes are on the crystal's structure and ground state.", "The crystal lies 63 meV per atom above another structure of this formula, a measured one (COD 1540807) in space group P4/mmm."]}, "run_times": {"this_property": ["r²SCAN relaxation in a fixed cell, 7 runs (4 atoms, 3,888 k-points, spin-polarised, 1 step): 8 to 13 s each on 16 vCPUs (AMD EPYC), summing to 73 s."]}}